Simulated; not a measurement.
{"formula": "La2Te4O11", "space_group": "C2/c", "property": "electric field gradients and quadrupole couplings", "method": {"name": "r²SCAN", "program": "dft", "known_error": "In our tests on 74 crystals, 83 quadrupole couplings of various elements lay typically 10% from the measured ones, and within 25% four times in five, though small ones can be far off."}, "notes": ["The gradients are for atoms at rest. Vzz is the tensor's principal value of largest size. A coupling is the size of eQVzz/h, for the isotope's tabulated quadrupole moment Q (Stone, IAEA, INDC(NDS)-0833, 2021). A site's number counts its element's sites in the structure's order.", "Spin–orbit coupling is left out, which can move the gradients at and beside Te. In our tests it moved some heavy elements' by next to nothing, and Bi's in Bi₂Se₃ by over half.", "The remaining notes are on the crystal's structure and ground state.", "The gap in r²SCAN is typically 20 to 30% too narrow, by our tests."], "values": {"sites": {"La": {"Vzz_1e21_V_per_m2": -6.04, "asymmetry": 0.7, "Vzz_axis": "at 43° to its shortest bond (to O)", "isotope": "139La", "quadrupole_coupling_size_MHz": 30.1, "highest_NQR_line_MHz": 6.11}, "Te1": {"Vzz_1e21_V_per_m2": -50.2, "asymmetry": 0.59}, "Te2": {"Vzz_1e21_V_per_m2": -45.1, "asymmetry": 0.06}, "O1": {"Vzz_1e21_V_per_m2": 11.7, "asymmetry": 0.34, "isotope": "17O", "quadrupole_coupling_size_MHz": 7.22, "highest_NQR_line_MHz": 2.12}, "O2": {"Vzz_1e21_V_per_m2": 11.1, "asymmetry": 0.11, "isotope": "17O", "quadrupole_coupling_size_MHz": 6.85, "highest_NQR_line_MHz": 2.05}, "O3": {"Vzz_1e21_V_per_m2": 11.6, "asymmetry": 0.18, "isotope": "17O", "quadrupole_coupling_size_MHz": 7.15, "highest_NQR_line_MHz": 2.13}, "O4": {"Vzz_1e21_V_per_m2": 11.8, "asymmetry": 0.07, "isotope": "17O", "quadrupole_coupling_size_MHz": 7.29, "highest_NQR_line_MHz": 2.18}, "O5": {"Vzz_1e21_V_per_m2": 11.0, "asymmetry": 0.15, "isotope": "17O", "quadrupole_coupling_size_MHz": 6.8, "highest_NQR_line_MHz": 2.03}, "O6": {"Vzz_1e21_V_per_m2": 10.5, "asymmetry": 0.5, "isotope": "17O", "quadrupole_coupling_size_MHz": 6.48, "highest_NQR_line_MHz": 1.86}}}, "structure": {"cell": {"a": 12.864, "b": 5.318, "c": 16.556, "beta": 105.32}, "sites": [["La", "8f", 0.1184, 0.2453, 0.038], ["Te", "8f", 0.1177, 0.2278, 0.7019], ["Te", "8f", 0.1324, 0.2203, 0.3723], ["O", "4e", 0, 0.651, 0.25], ["O", "8f", 0.0261, 0.0968, 0.6026], ["O", "8f", 0.075, 0.3754, 0.4527], ["O", "8f", 0.1443, 0.4508, 0.1717], ["O", "8f", 0.2066, 0.0389, 0.9411], ["O", "8f", 0.2513, 0.4281, 0.3722]], "relaxed_in": "r²SCAN", "starting_structure": "a measured one from the Crystallography Open Database"}, "ground_state": {"method": "r²SCAN", "program": "dft", "energy_above_hull_meV_per_atom": 0, "magnetic_order": "none"}, "run_times": {"this_property": ["r²SCAN single point with electric field gradients (34 atoms, 80 k-points): 15 s on 16 vCPUs (AMD EPYC)."]}}